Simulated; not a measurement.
{"formula": "MnCrAsO6", "space_group": "P4_2nm", "property": "infrared spectrum", "method": {"name": "r²SCAN+U (U = 1.7 eV on Mn and 1 eV on Cr), from the harmonic vibrations at Γ and the Born charges, with those charges from Berry phases, and with the electronic permittivity in HSE06", "program": "dft", "known_error": "In our tests of r²SCAN on 200 measured infrared and Raman lines of 41 crystals, half of the frequencies were within 1.6% and nine in ten within 7%, soft ones worst, but no intensity was compared with a measurement; none of those tests was on a magnet."}, "notes": ["In our tests HSE06's electronic permittivity was 5% below the measured one in MnO, and 7 to 25% below PBEsol+U's in four oxides.", "By symmetry, the optical modes are 3B1 + 9B2, seen in Raman spectra alone; 8A1 + 14E, seen in both Raman and infrared spectra; and 3A2, seen in neither.", "Only a few kinds of bond are examined in naming a mode's motion, so it may also stretch others.", "The lines are at their harmonic, transverse frequencies. Stability away from Γ wasn't calculated. Intensities are areas, averaged over directions and for a mole of the formula as it's written. A relative one has the largest as 100, and is null where symmetry forbids the line. Brackets give the direction of the field that is absorbed. Only the main shares of the kinetic energy are given.", "The remaining notes are on the crystal's structure and ground state.", "In our tests on oxides, the gap in r²SCAN with a U missed measured ones by 0.5 eV on average, and was about as often too wide as too narrow.", "r²SCAN+U can choose the wrong magnetic order, or give one to a crystal that really has none."], "values": {"infrared_active_lines": 22, "strongest_line_cm-1": 538, "its_intensity_km_per_mol": 2913, "total_intensity_km_per_mol": 9574, "highest_polar_longitudinal_frequency_cm-1": 823, "lines": [{"frequency_cm-1": 132, "symmetry": "B1", "relative_intensity": null, "raman_active": true, "kinetic_energy": "O 100%"}, {"frequency_cm-1": 167, "symmetry": "E (⊥ c)", "relative_intensity": 0, "raman_active": true, "kinetic_energy": "As 61%, Mn 17%, O 16%"}, {"frequency_cm-1": 214, "symmetry": "E (⊥ c)", "relative_intensity": 0, "raman_active": true, "kinetic_energy": "Cr 51%, Mn 31%, O 17%"}, {"frequency_cm-1": 235, "symmetry": "A2", "relative_intensity": null, "raman_active": false, "kinetic_energy": "O 100%"}, {"frequency_cm-1": 242, "symmetry": "B2", "relative_intensity": null, "raman_active": true, "kinetic_energy": "As 45%, Cr 24%, Mn 21%"}, {"frequency_cm-1": 294, "symmetry": "A2", "relative_intensity": null, "raman_active": false, "kinetic_energy": "O 100%"}, {"frequency_cm-1": 300, "symmetry": "E (⊥ c)", "relative_intensity": 7, "raman_active": true, "kinetic_energy": "O 42%, Cr 34%, As 17%"}, {"frequency_cm-1": 314, "symmetry": "E (⊥ c)", "relative_intensity": 2, "raman_active": true, "kinetic_energy": "O 74%"}, {"frequency_cm-1": 327, "symmetry": "E (⊥ c)", "relative_intensity": 26, "raman_active": true, "kinetic_energy": "O 51%, As 44%"}, {"frequency_cm-1": 335, "symmetry": "B2", "relative_intensity": null, "raman_active": true, "kinetic_energy": "As 34%, Cr 29%, O 28%"}, {"frequency_cm-1": 343, "symmetry": "B2", "relative_intensity": null, "raman_active": true, "kinetic_energy": "Mn 46%, Cr 26%, O 26%"}, {"frequency_cm-1": 344, "symmetry": "E (⊥ c)", "relative_intensity": 1, "raman_active": true, "kinetic_energy": "O 47%, Cr 30%, Mn 21%"}, {"frequency_cm-1": 349, "symmetry": "E (⊥ c)", "relative_intensity": 33, "raman_active": true, "kinetic_energy": "O 54%, Mn 35%"}, {"frequency_cm-1": 364, "symmetry": "B1", "relative_intensity": null, "raman_active": true, "kinetic_energy": "O 100%"}, {"frequency_cm-1": 386, "symmetry": "E (⊥ c)", "relative_intensity": 24, "raman_active": true, "kinetic_energy": "Mn 37%, Cr 31%, As 25%"}, {"frequency_cm-1": 394, "symmetry": "A1 (∥ c)", "relative_intensity": 3, "raman_active": true, "kinetic_energy": "Cr 60%, As 31%"}, {"frequency_cm-1": 410, "symmetry": "A1 (∥ c)", "relative_intensity": 0, "raman_active": true, "kinetic_energy": "Mn 58%, As 35%"}, {"frequency_cm-1": 431, "symmetry": "B1", "relative_intensity": null, "raman_active": true, "kinetic_energy": "O 100%"}, {"frequency_cm-1": 447, "symmetry": "A2", "relative_intensity": null, "raman_active": false, "kinetic_energy": "O 100%"}, {"frequency_cm-1": 530, "symmetry": "E (⊥ c)", "relative_intensity": 0, "raman_active": true, "kinetic_energy": "O 96%"}, {"frequency_cm-1": 538, "symmetry": "A1 (∥ c)", "relative_intensity": 100, "raman_active": true, "kinetic_energy": "O 69%", "motion": "stretches Mn–O"}, {"frequency_cm-1": 542, "symmetry": "E (⊥ c)", "relative_intensity": 17, "raman_active": true, "kinetic_energy": "O 92%", "motion": "stretches Mn–O and As–O"}, {"frequency_cm-1": 576, "symmetry": "E (⊥ c)", "relative_intensity": 7, "raman_active": true, "kinetic_energy": "O 93%", "motion": "stretches As–O"}, {"frequency_cm-1": 587, "symmetry": "A1 (∥ c)", "relative_intensity": 7, "raman_active": true, "kinetic_energy": "O 94%", "motion": "stretches As–O"}, {"frequency_cm-1": 590, "symmetry": "E (⊥ c)", "relative_intensity": 2, "raman_active": true, "kinetic_energy": "O 96%"}, {"frequency_cm-1": 597, "symmetry": "B2", "relative_intensity": null, "raman_active": true, "kinetic_energy": "O 91%"}, {"frequency_cm-1": 607, "symmetry": "B2", "relative_intensity": null, "raman_active": true, "kinetic_energy": "O 98%", "motion": "stretches As–O"}, {"frequency_cm-1": 617, "symmetry": "E (⊥ c)", "relative_intensity": 24, "raman_active": true, "kinetic_energy": "O 92%"}, {"frequency_cm-1": 636, "symmetry": "A1 (∥ c)", "relative_intensity": 1, "raman_active": true, "kinetic_energy": "O 98%"}, {"frequency_cm-1": 665, "symmetry": "E (⊥ c)", "relative_intensity": 72, "raman_active": true, "kinetic_energy": "O 87%", "motion": "stretches As–O"}, {"frequency_cm-1": 677, "symmetry": "A1 (∥ c)", "relative_intensity": 0, "raman_active": true, "kinetic_energy": "O 100%"}, {"frequency_cm-1": 705, "symmetry": "B2", "relative_intensity": null, "raman_active": true, "kinetic_energy": "O 76%"}, {"frequency_cm-1": 730, "symmetry": "B2", "relative_intensity": null, "raman_active": true, "kinetic_energy": "O 77%", "motion": "stretches Mn–O"}, {"frequency_cm-1": 774, "symmetry": "B2", "relative_intensity": null, "raman_active": true, "kinetic_energy": "O 93%", "motion": "stretches As–O and Mn–O"}, {"frequency_cm-1": 775, "symmetry": "A1 (∥ c)", "relative_intensity": 0, "raman_active": true, "kinetic_energy": "O 99%", "motion": "stretches Mn–O and As–O"}, {"frequency_cm-1": 804, "symmetry": "A1 (∥ c)", "relative_intensity": 0, "raman_active": true, "kinetic_energy": "O 99%"}, {"frequency_cm-1": 823, "symmetry": "B2", "relative_intensity": null, "raman_active": true, "kinetic_energy": "O 100%"}]}, "structure": {"cell": {"a": 4.422, "c": 8.652}, "sites": [["Mn", "2a", 0, 0, 0], ["Cr", "2a", 0, 0, 0.3294], ["As", "2a", 0, 0, 0.6639], ["O", "4c", 0.1861, 0.1861, 0.8267], ["O", "4c", 0.1942, 0.1942, 0.5061], ["O", "4c", 0.2041, 0.2041, 0.1601]], "relaxed_in": "r²SCAN+U (U = 1.7 eV on Mn and 1 eV on Cr)", "starting_structure": "a calculated one from the Alexandria database"}, "ground_state": {"method": "r²SCAN+U", "program": "dft", "energy_above_hull_meV_per_atom": 1, "magnetic_order": "ferrimagnetic"}, "notes_on_the_results": {"notes": ["The Born charges, as means over directions and each element's atoms, are 4.74 for Mn, 3.22 for Cr, 5.48 for As and −2.24 for O. A line's dipole needn't follow from the mean Born charges, since their principal values run from 3.50 to 5.45 for Mn, from 2.37 to 3.79 for Cr, from 4.29 to 6.62 for As and from −3.78 to −1.03 for O."]}, "run_times": {"this_property": ["r²SCAN+U finite-difference Γ-point phonons with their ground state (18 atoms, 128 k-points, spin-polarised): 3.5 min on 16 vCPUs (AMD EPYC).", "r²SCAN+U single point with Berry-phase polarisation, 22 runs (18 atoms, 405 k-points, spin-polarised): 18 to 90 s each on 16 vCPUs (AMD EPYC), summing to 16 min.", "HSE06 single point (18 atoms, 75 k-points, spin-polarised): 52 s on 16 vCPUs (AMD EPYC).", "HSE06 DFPT permittivity and Born charges with their ground state (18 atoms, 75 k-points, further k-points of its own for the field's response, spin-polarised): 3.4 min on 32 vCPUs (AMD EPYC).", "Together these used 7.3 vCPU-hours."]}}